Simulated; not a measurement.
{"formula": "Ca3Ga2Al9", "space_group": "Immm", "property": "optical response and colour of a metal", "method": {"name": "r²SCAN", "program": "dft", "known_error": "In our tests on 21 metals, its reflectance near 633 nm missed the measured one by 4 percentage points in the median, but by 19 to 28 in copper, TiN and AuAl₂, and in an earlier test by 38 in VN."}, "notes": ["The spectrum is that of independent particles, without local fields or spin–orbit coupling. The free electrons' damping isn't calculated, but taken as 0.1 eV. The transitions between bands are smeared by 0.1 eV, and their lifetimes, which would smooth peaks and dips, are left out.", "A reflectance is a flat surface's at normal incidence, and the colour is that of its mirror reflection in daylight. They and ε are means over polarisations. The film is free-standing and has that mean ε, and the sunlight is AM1.5G. The sphere is far smaller than the wavelength, and a value for a range is a mean over photon energy. The dip is the lowest clear local minimum from 390 to 750 nm, and its place is only rough.", "The lowest plasmon is taken as the first energy at which ε₁ rises through zero with an ε₂ under 2, or under 5 if that zero is sharp. The strongest peak of energy loss can lie far higher. Over 8 eV ε₁ often grazes zero, so the plasmon can be many eV wide, and another zero could have counted. Its energy hasn't been tested against measurement."], "values": {"unscreened_plasma_energy_of_free_electrons_eV": 4.8, "least_unscreened_plasma_energy_over_polarisations_eV": 3.88, "polarisation_of_plasmon_and_onset": "along a", "lowest_plasmon_eV": 13.57, "interband_onset_eV": null, "reflectance_percent": {"450 nm": 69, "550 nm": 66, "633 nm": 63, "650 nm": 63}, "permittivity_at_633_nm": {"ε1": -5.0, "ε2": 30}, "dip_in_reflectance": {"wavelength_nm": 660, "reflectance_percent": 63}, "interband_ε2": {"0.5 eV": 94, "0.75 eV": 52, "1 eV": 47, "1.25 eV": 33, "1.5 eV": 33, "2 eV": 30, "3 eV": 18, "5 eV": 3.9}, "plasmonic_quality_−ε1/ε2_at_633_nm": 0.16, "colour_CIELAB": {"L*": 85, "a*": 0, "b*": -3, "C*": 3}, "sunlight_absorbed_by_an_opaque_piece_percent": 31, "daylight_through_a_10_nm_film_percent": 13, "width_of_hyperbolic_range_eV": 0.0, "absorption_of_a_small_sphere_in_water_um2_per_um3": {"400 to 700 nm": 9.3, "700 to 1350 nm": 3.8}, "mean_interband_ε2_from_800_to_2500_nm": 47}, "structure": {"cell": {"a": 4.484, "b": 10.069, "c": 12.491}, "sites": [["Ca", "2a", 0, 0, 0], ["Ca", "4i", 0, 0, 0.3075], ["Ga", "4h", 0, 0.1937, 0.5], ["Al", "2d", 0.5, 0, 0.5], ["Al", "8l", 0, 0.2757, 0.1433], ["Al", "8l", 0, 0.3695, 0.3455]], "relaxed_in": "r²SCAN", "starting_structure": "a calculated one from the Alexandria database"}, "ground_state": {"method": "r²SCAN", "program": "dft", "energy_above_hull_meV_per_atom": 65, "magnetic_order": "none"}, "notes_on_the_results": {"notes": ["The free electrons' plasma energy is 4.80 eV (5.5 along a, 3.9 along b and 4.9 along c). The plasmon is given for light polarised along a, where the crystal conducts best. With the transitions between bands, the lowest plasmon lies at 13.57 eV, where that polarisation's ε₁ rises through zero and ε₂, with the free electrons' part, is 0.07.", "For light polarised along a, the ε₂ of the transitions between bands is already over 1 at 0.3 eV, the lowest energy that is looked at, so no onset is given. A clear window, in which it stays under 1 just above the plasmon, is looked for only where the plasmon lies under 5 eV.", "At 633 nm, depending on the polarisation, it reflects 69% along a, 62% along b and 60% along c, a contrast of 8 points by the unrounded values.", "The absorption of a small sphere of it in water has no strong, clear peak between 0.5 and 5 eV, but rises to 88 μm² per μm³ by 5 eV. The sphere's plasmon needs ε₁ near −3.5 and a small ε₂.", "From 0.61 eV to 0.93 eV, ε₁ is negative for one polarisation and positive for another, and that is the widest of several such stretches. But to count as hyperbolic it has to be larger in size than ε₂ in both, and no such range is 0.05 eV wide. Within that stretch it comes nearest at 0.76 eV, where ε is −85 + 59i along a, 19 + 60i along b and −25 + 50i along c."]}, "run_times": {"this_property": ["r²SCAN single point with independent-particle optics (14 atoms, 288 k-points, 144-point k-mesh for the optics, 139 bands, k·p interpolation between the k-points): 30 s on 16 vCPUs (AMD EPYC)."]}}